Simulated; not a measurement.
{"formula": "AgSn4(PO4)6", "space_group": "P-1", "property": "refractive index and optical absorption", "method": {"name": "r²SCAN by independent particles, moved to HSE06's gap, without excitons, local fields, phonons or spin–orbit coupling", "program": "dft", "known_error": "We have no test on magnets, and in our tests on 54 other crystals with direct gaps over 1.2 eV, it missed the refractive index measured below the gap by 3% on average."}, "notes": ["The onsets share the error of HSE06's gap. We have no test on such magnets, and in our tests on 44 magnetic insulators of 3d metals HSE06 missed the measured gap by 0.7 eV on average.", "Coordinates of k are in the reciprocal axes of the conventional cell.", "The remaining notes are on the crystal's structure and ground state.", "r²SCAN can choose the wrong magnetic order, or give one to a crystal that really has none."], "caution": "Some of these results are doubtful; see the notes after them.", "values": {"refractive_index_at_long_wavelengths": 1.87, "electronic_permittivity": 3.51, "refractive_index_at_589_nm": 1.56, "refractive_index_at_589_nm_by_polarisation": {"at 34° from b": 1.45, "at 27° from a": 1.57, "at 62° from b": 1.66}, "birefringence_at_long_wavelengths": 0.253, "birefringence_at_589_nm": 0.208, "abbe_number": null, "onset_of_direct_absorption_at_1_per_μm_eV": 1.33, "onset_above_band_gap_eV": 0.13, "onset_of_direct_absorption_at_10_per_μm_eV": 1.4, "direct_absorption_at_589_nm_per_μm": 6.3, "efficiency_of_an_ideal_solar_cell_0.5_μm_thick_by_direct_absorption_percent": 28.0}, "structure": {"cell": {"a": 8.413, "b": 8.475, "c": 8.829, "alpha": 89.48, "beta": 62.16, "gamma": 60.27}, "sites": [["Ag", "1a", 0, 0, 0], ["Sn", "2i", 0.291, 0.3584, 0.0609], ["Sn", "2i", 0.2961, 0.8535, 0.5603], ["P", "2i", 0.2135, 0.7537, 0.2342], ["P", "2i", 0.2165, 0.5375, 0.7507], ["P", "2i", 0.4981, 0.0374, 0.2497], ["O", "2i", 0.0006, 0.0987, 0.76], ["O", "2i", 0.0303, 0.5154, 0.8052], ["O", "2i", 0.1507, 0.7374, 0.7276], ["O", "2i", 0.1931, 0.8246, 0.4038], ["O", "2i", 0.2404, 0.5625, 0.2298], ["O", "2i", 0.2731, 0.524, 0.8941], ["O", "2i", 0.3322, 0.1769, 0.2081], ["O", "2i", 0.3396, 0.159, 0.886], ["O", "2i", 0.364, 0.8898, 0.7504], ["O", "2i", 0.369, 0.0289, 0.4385], ["O", "2i", 0.3864, 0.7551, 0.0663], ["O", "2i", 0.4101, 0.3872, 0.5724]], "relaxed_in": "r²SCAN", "starting_structure": "a guess, made by putting other elements into another crystal's structure, and relaxing or resizing it with learned potentials"}, "ground_state": {"method": "r²SCAN", "program": "dft", "energy_above_hull_meV_per_atom": 16, "magnetic_order": "ferromagnetic", "kind_of_order_is_decided_in_this_method": false}, "notes_on_the_results": {"notes": ["Every transition is moved up by 0.95 eV, which makes the least direct gap 1.27 eV, as in HSE06. The band gap in HSE06 is 1.20 eV, and without phonons nothing is absorbed between the two.", "The transition across r²SCAN's least direct gap, at the zone-boundary point k = (0.5, 0, 0.5), is forbidden or nearly so: its Kane energy 2|p|²/m is under 0.01 eV. No transition at that point up to 3.0 eV higher has a mean Kane energy of 1 eV.", "The polarisations' onsets lie close together: their spread, from where one reaches 1 per μm to where all do, is 0.05 eV.", "Up to 8 eV, the mean ε₂, smoothed, has peaks of 2.7 at 1.6 eV, 0.55 at 3.2 eV and 1.6 at 7.8 eV.", "Light of 589 nm lies above the direct gap, so the index there is the real part of a complex one, which we haven't tested and which can change fast with the wavelength. The mean index doesn't rise from 656 nm to 486, where it is 1.56 and 1.51, so it has no Abbe number.", "Sunlight (AM1.5G) offers 40.2 mA/cm² above the band gap of 1.20 eV, of which a film 500 nm thick on a mirror, with no reflection at its front, absorbs 33.9 by direct transitions. With only the radiative loss of a perfect absorber with that gap, a film's efficiency would be 28.0%. That is as uncertain as the absorption near the edge.", "The shift exceeds the gap that it corrects, so the strength of the absorption near the edge is uncertain. Where that absorption is strong, the index is uncertain too, even at long wavelengths. In a magnet one shift for all transitions is crude, and those within an ion's own shell, which colour many such crystals, are missing. Local fields, which are strong in a molecule or a molecular ion, would lower the index most along its bonds, and can halve the birefringence.", "The remaining notes are on the crystal's structure and ground state.", "The crystal's relaxation began in space group R-3 with 35 atoms in the primitive cell, and didn't keep that symmetry.", "The magnetic order is undecided, since the lowest states are too close to rank with confidence. The spins lie 8.4 Å or more apart and hardly couple, so they would be paramagnetic at all but the lowest temperatures.", "Without a U, the gap in r²SCAN of a compound with moments on an open d shell can be several times too narrow."]}, "run_times": {"this_property": ["HSE06 single point with band energies (35 atoms, 3×3×3 k-mesh, bands at 7 k-points, spin-polarised): 1.7 min on 32 vCPUs (AMD EPYC).", "r²SCAN single point with independent-particle optics, 2 runs (35 atoms, 100 k-points, spin-polarised): 1.8 min (1 k-point for the optics, 40 empty bands) and 52 min (101 empty bands) on 16 vCPUs (AMD EPYC).", "Together these used 15 vCPU-hours."]}}